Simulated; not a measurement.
{"formula": "CsMg4SbAs2", "space_group": "P4/mmm", "property": "Mössbauer parameters", "of": {"nucleus": "121Sb"}, "method": {"name": "r²SCAN+rVV10", "program": "dft", "known_error": "In our tests its isomer shifts missed 16 measured ones by 0.5 mm/s on average, and its quadrupole couplings missed 83 measured ones of various elements, three of them Sb's, by 10% in the median."}, "notes": ["The parameters are for atoms at rest. Velocities are for the γ ray of 37.13 keV. The coupling is eQVzz, for the ground level's tabulated quadrupole moment Q of −543 mb (Stone, IAEA, INDC(NDS)-0833, 2021).", "The isomer shift is against InSb, from the density at the nucleus by a straight line that is fitted to the measured shifts of 16 sites. In our tests that line put InSb itself at +0.47 mm/s, and not at zero. How well it ranks similar crystals hasn't been tested.", "Spin–orbit coupling is left out, which can move the gradients at and beside Sb. In our tests it moved some heavy elements' by next to nothing, and Bi's in Bi₂Se₃ by over half.", "The remaining notes are on the crystal's structure and ground state.", "The gap in r²SCAN+rVV10 is typically 20 to 30% too narrow, by our tests."], "values": {"sites": {"Sb": {"isomer_shift_mm_per_s": 1.71, "quadrupole_coupling_mm_per_s": -2.77, "Vzz_1e21_V_per_m2": 6.32, "asymmetry": 0, "Vzz_axis": "along c"}}}, "structure": {"cell": {"a": 4.544, "c": 10.981}, "sites": [["Cs", "1a", 0, 0, 0], ["Mg", "4i", 0, 0.5, 0.3319], ["Sb", "1b", 0, 0, 0.5], ["As", "2h", 0.5, 0.5, 0.2117]], "relaxed_in": "r²SCAN+rVV10", "starting_structure": "a calculated one from the Open Quantum Materials Database"}, "ground_state": {"method": "r²SCAN+rVV10", "program": "dft", "energy_above_hull_meV_per_atom": 31, "magnetic_order": "none"}, "notes_on_the_results": {"notes": ["By Löwdin's projections, Sb's valence shell holds 1.79 s and 5.05 p electrons, of which the p orbital along the axis of Vzz holds 1.66 electrons, and the two across it 1.70 each on average. These counts move charge from anions to cations, so they compare only between sites with like neighbours, and to about 0.03 electron. In our tests an imbalance of under 0.2 electron followed the gradient poorly. In a few test crystals an s electron was worth about −19 mm/s of shift, and a p electron +1."]}, "run_times": {"this_property": ["r²SCAN+rVV10 single point with electric field gradients (8 atoms, 192 k-points): 19 s on 4 vCPUs (Intel Xeon).", "r²SCAN+rVV10 single point (8 atoms, 192 k-points): 14 s on 4 vCPUs (Intel Xeon).", "Together these used 2.2 vCPU-minutes."]}}